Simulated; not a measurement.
{"formula": "ScAgSi", "space_group": "Pnma", "property": "electric field gradients and quadrupole couplings", "method": {"name": "r²SCAN", "program": "dft", "known_error": "In our tests on 74 crystals, 83 quadrupole couplings of various elements lay typically 10% from the measured ones, and within 25% four times in five, though small ones can be far off."}, "notes": ["The gradients are for atoms at rest. Vzz is the tensor's principal value of largest size. A coupling is the size of eQVzz/h, for the isotope's tabulated quadrupole moment Q (Stone, IAEA, INDC(NDS)-0833, 2021)."], "caution": "Some of these results are doubtful; see the notes after them.", "values": {"sites": {"Sc": {"Vzz_1e21_V_per_m2": 1.14, "asymmetry": 0.71, "Vzz_axis": "at 64° to its shortest bond (to Si)", "isotope": "45Sc", "quadrupole_coupling_size_MHz": 6.06, "highest_NQR_line_MHz": 1.23}, "Ag": {"Vzz_1e21_V_per_m2": -3.12, "asymmetry": 0.26}, "Si": {"Vzz_1e21_V_per_m2": 2.99, "asymmetry": 0.28}}}, "structure": {"cell": {"a": 6.772, "b": 4.024, "c": 7.791}, "sites": [["Sc", "4c", 0.0296, 0.25, 0.1798], ["Ag", "4c", 0.142, 0.25, 0.5577], ["Si", "4c", 0.2466, 0.25, 0.8728]], "relaxed_in": "r²SCAN", "starting_structure": "a calculated one, made by putting other elements into a structure from the Materials Project or the Crystallography Open Database and relaxing it with the learned potential PET-OMat"}, "ground_state": {"method": "r²SCAN", "program": "dft", "energy_above_hull_meV_per_atom": 29, "magnetic_order": "none"}, "notes_on_the_results": {"notes": ["At Ag and Si, a coarser mesh of k-points may change the gradient by up to a quarter, or by 0.04 × 10²¹ V/m² where it is small.", "The remaining notes are on the crystal's structure and ground state.", "Another structure of this formula, one built by analogy with a form of ScAgGe, in space group P-62m, lies 14 meV per atom below the crystal."]}, "run_times": {"this_property": ["r²SCAN single point with electric field gradients, 2 runs (12 atoms): 11 s (420 k-points) and 21 s (896 k-points) on 16 vCPUs (AMD EPYC)."]}}